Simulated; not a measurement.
{"formula": "TiTaAl6", "space_group": "P4/mmm", "property": "Bader charges", "method": {"name": "r²SCAN, with Bader's analysis of the density", "program": "our DFT code", "known_error": "In our tests on over 100 crystals, our DFT code's and VASP's mean charges of an element differed by 0.01 e in the median, and by about 0.3 e at most, in perchlorates, where our DFT code's match a calculation with all the electrons."}, "notes": ["Sites are numbered by element in the order of the structure's list, and are given only where an element's atoms differ by 0.05 e or more.", "A Bader charge is not an oxidation state: in a salt it's usually smaller, and in an alloy it also counts how the atoms share the space.", "Our own script averages the atoms' charges, and gives any maximum of the density on a bond between two like atoms of a non-metal or metalloid to those atoms.", "Electrons between the atoms, as in an electride, count as an atom's unless the density has a maximum there.", "The values leave out spin–orbit coupling."], "values": {"mean_charges_e": {"Ti": 0.89, "Ta": -1.07, "Al": 0.03}, "charges_of_unlike_sites_e": {"Al1": 0.45, "Al2": -0.29, "Al3": 0.0}, "mean_basin_volumes_Å3": {"Ti": 12.2, "Ta": 23.5, "Al": 14.9}}, "structure": {"cell": {"a": 3.825, "c": 8.557}, "sites": [["Ti", "1a", 0, 0, 0], ["Ta", "1d", 0.5, 0.5, 0.5], ["Al", "1b", 0, 0, 0.5], ["Al", "1c", 0.5, 0.5, 0], ["Al", "4i", 0, 0.5, 0.2491]], "relaxed_in": "r²SCAN", "starting_structure": "a calculated one from the Materials Project"}, "ground_state": {"method": "r²SCAN", "program": "our DFT code", "energy_above_hull_meV_per_atom": 2, "magnetic_order": "none"}, "run_times": {"this_property": ["Our DFT code, r²SCAN single point with Bader charges (8 atoms, 648 k-points): 31 s on 4 vCPUs (AMD EPYC)."]}}